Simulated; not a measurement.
{"formula": "TiNbNi2", "space_group": "P4/mmm", "property": "Bader charges", "method": {"name": "r²SCAN, with Bader's analysis of the density", "program": "our DFT code", "known_error": "In our tests on over 100 crystals, our DFT code's and VASP's mean charges of an element differed by 0.01 e in the median, and by about 0.3 e at most, in perchlorates, where our DFT code's match a calculation with all the electrons."}, "notes": ["A Bader charge is not an oxidation state: in a salt it's usually smaller, and in an alloy it also counts how the atoms share the space.", "Our own script averages the atoms' charges, and gives any maximum of the density on a bond between two like atoms of a non-metal or metalloid to those atoms.", "Electrons between the atoms, as in an electride, count as an atom's unless the density has a maximum there."], "structure": {"cell": {"a": 2.917, "c": 6.457}, "sites": [["Ti", "1a", 0, 0, 0], ["Nb", "1b", 0, 0, 0.5], ["Ni", "2h", 0.5, 0.5, 0.2149]], "relaxed_in": "r²SCAN", "starting_structure": "a calculated one from the Alexandria database"}, "values": {"mean_charges_e": {"Ti": 1.37, "Nb": 0.82, "Ni": -1.09}, "mean_basin_volumes_Å3": {"Ti": 9.2, "Nb": 15.4, "Ni": 15.2}}, "ground_state": {"method": "r²SCAN", "program": "our DFT code", "energy_above_hull_meV_per_atom": 90, "magnetic_order": "none"}, "run_times": {"this_property": ["Our DFT code, r²SCAN single point with Bader charges (4 atoms, 3,584 k-points): 19 s on 4 vCPUs (AMD EPYC)."]}}